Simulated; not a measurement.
{"formula": "C10H16CuIN4S2", "space_group": "C2/c", "property": "band gap", "method": {"name": "HSE06, without phonons or spin–orbit coupling, but for the values that name the coupling", "program": "dft", "known_error": "In our tests on crystals of molecules or rare-gas atoms, HSE06's gap was 2 to 4.6 eV narrower than our G₀W₀'s and 3.8 narrower than one measured band gap, though 0.3 above one edge of absorption."}, "notes": ["The change that spin–orbit coupling makes to the gap is from HSE06 made self-consistent with it.", "Coordinates of k are in the reciprocal axes of the conventional cell.", "The remaining notes are on the crystal's structure and ground state.", "r²SCAN binds monovalent Cu in halides too weakly against divalent Cu and the metal, by 0.3 to 0.5 eV for each Cu atom in our tests against measurement. So it makes the real CuCl, CuBr and CuI unstable, and halides with less Cu too stable."], "structure": {"cell": {"a": 14.984, "b": 10.61, "c": 10.969, "beta": 120.12}, "sites": [["N", "8f", 0.1164, 0.221, 0.3983], ["N", "8f", 0.1657, 0.2292, 0.2432], ["H", "8f", 0.0231, 0.1043, 0.4409], ["H", "8f", 0.0604, 0.2501, 0.535], ["H", "8f", 0.0995, 0.4205, 0.4166], ["H", "8f", 0.1503, 0.124, 0.5828], ["H", "8f", 0.1637, 0.4306, 0.2206], ["H", "8f", 0.1609, 0.1052, 0.0927], ["H", "8f", 0.1782, 0.2664, 0.0667], ["H", "8f", 0.2172, 0.322, 0.8], ["Cu", "4e", 0, 0.9105, 0.25], ["C", "8f", 0.0858, 0.1721, 0.4952], ["C", "8f", 0.1202, 0.3463, 0.3686], ["C", "8f", 0.1449, 0.1483, 0.3216], ["C", "8f", 0.1507, 0.3516, 0.2715], ["C", "8f", 0.1993, 0.1923, 0.1452], ["S", "8f", 0.1553, 0.0122, 0.8257], ["I", "4e", 0, 0.6697, 0.25]], "relaxed_in": "r²SCAN+rVV10", "starting_structure": "a measured one from the Crystallography Open Database"}, "values": {"band_gap_eV": 4.09, "gap_type": "indirect", "valence_top_at": "Γ", "conduction_bottom_at": "zone-boundary point k = (0.5, 0.5, −0.5)", "least_direct_gap_eV": 4.22, "least_direct_gap_at": "Γ", "band_gap_with_spin_orbit_eV": 4.07, "least_direct_gap_with_spin_orbit_eV": 4.19}, "ground_state": {"method": "r²SCAN+rVV10", "program": "dft", "energy_above_hull_meV_per_atom": 179, "band_gap_eV": 3.12, "band_gap_with_spin_orbit_eV": 3.1, "magnetic_order": "none"}, "run_times": {"this_property": ["HSE06 single point with band energies, 2 runs (68 atoms, 9 k-points): 35 s (bands at 1 k-point) and 46 s (bands at 5 k-points) on 16 vCPUs (Intel Xeon).", "HSE06+SOC single point with band energies (68 atoms, 9 k-points, bands at 1 k-point): 2.2 min on 32 vCPUs (Intel Xeon).", "Together these used 93 vCPU-minutes."]}}